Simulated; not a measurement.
{"formula": "CaTiF5", "space_group": "P2_1/c", "property": "magnetic ground state among collinear orders", "method": {"name": "r²SCAN+U (U = 1.4 eV on Ti)", "program": "dft", "known_error": "On oxides and halides with a U in our tests, it told rightly whether a magnet has a net moment or is an antiferromagnet in 158 of 184, missed measured ordered moments by 0.3 μB on average, and gave an order to 10 of 11 that really have none. Its competing phases and elements may have used any of our builds. Put on one zero, their energies agreed within 0.13 meV per atom in nine of ten, but about one magnetic run in fifty ended in another state."}, "notes": ["The moments are spins alone, and a site's is that within a sphere whose radius is about 0.4 of its atom's shortest bond.", "In our tests on five chlorides and bromides, the gap in r²SCAN with a U was up to 1.5 eV too narrow. We have tested no fluoride, whose gap may be several eV too narrow.", "A U can give moments to a compound with one d electron that really has none, as it does the metal SrVO₃, and VO₂, whose ions really pair."], "caution": "Some of these results are doubtful; see the notes after them.", "structure": {"cell": {"a": 5.611, "b": 10.139, "c": 7.669, "beta": 109.6}, "sites": [["Ca", "4e", 0.0307, 0.0197, 0.2563], ["Ti", "4e", 0.395, 0.2464, 0.6005], ["F", "4e", 0.1069, 0.1174, 0.558], ["F", "4e", 0.1416, 0.1128, 0.0008], ["F", "4e", 0.3149, 0.6401, 0.3542], ["F", "4e", 0.3421, 0.1933, 0.3361], ["F", "4e", 0.3749, 0.6043, 0.8068]], "relaxed_in": "r²SCAN+U (U = 1.4 eV on Ti)", "starting_structure": "a calculated one from the Alexandria database"}, "values": {"magnetic_order": "ferromagnetic", "kind_of_order_is_decided_in_this_method": false, "net_moment_μB_per_formula_unit": 1.0, "magnetisation_T": 0.11, "site_moments_μB": {"Ti": 0.7}, "list_of_orders": [{"order": "spins opposed in none of the Ti–Ti pairs at 3.84 Å, all at 5.47 Å and all at 5.61 Å", "energy_meV_per_magnetic_atom": 0.0}, {"order": "parallel spins", "energy_meV_per_magnetic_atom": 0}, {"order": "spins opposed in none of the Ti–Ti pairs at 3.84 Å, none at 5.47 Å and 2/3 at 5.61 Å", "energy_meV_per_magnetic_atom": 0.0}, {"order": "spins opposed in none of the Ti–Ti pairs at 3.84 Å, all at 5.47 Å and 1/3 at 5.61 Å", "energy_meV_per_magnetic_atom": 0.0}, {"order": "spins opposed in all of the Ti–Ti pairs at 3.84 Å, none at 5.47 Å and 2/3 at 5.61 Å", "energy_meV_per_magnetic_atom": 1.9}]}, "ground_state": {"method": "r²SCAN+U", "program": "dft", "energy_above_hull_meV_per_atom": 14}, "notes_on_the_results": {"notes": ["By their coarse meshes of k-points, the list's energies can be several meV off.", "Another structure of this formula, a measured one (COD 1545629) in space group C2/c, lies 14 meV per atom below the crystal.", "The magnetic order is undecided, since the lowest states are too close to rank with confidence. One of them has opposed spins and no net moment, and the values are for another. The pairs that F bridges at over 140° are Ti–F–Ti at 3.84 Å (143°).", "This is the lowest state found from 14 collinear starts. The list's distances and energies, per Ti, are from rougher runs with fewer k-points, on the structure relaxed from parallel spins. In the rougher runs, an opposed order at +2.0 meV per Ti has a gap in r²SCAN+U that is 0.19 eV wider than parallel spins'. The list leaves out further states, from +1.0 up.", "The electrons with a U may settle in several states, and this is the lowest that a search found in this cell."]}}